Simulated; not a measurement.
{"material": "amorphous Y₁O₀.₉₁N₀.₃₉ on InP", "family": "amorphous insulators on silicon, germanium and other cubic channels", "design": {"channel": "InP", "host": "Y", "guest": null, "share": 0.4, "nitrogen": 0.3}, "what": "band alignment of amorphous Y₁O₀.₉₁N₀.₃₉ and InP(001), as the mean of 4 stacks", "method": "A stack is periodic, with two abrupt interfaces on InP(001), and has no native oxide, interlayer or hydrogen. No fixed charge is added. Both of the channel's faces end in In. The insulator has just enough extra anions to take the electrons of the faces' cut bonds. The insulator was melted and quenched between the faces by the learned potential PET-MAD, with every mass set to 25 u, under restraints that keep the channel whole, its back bonds free of anions, the anions apart and the film unpolarised. Then r²SCAN relaxed it for up to about eight steps at one k-point, with the channel's inner planes held, and lined up the two sides by the potentials at their atoms. The insulator's edges are medians over 4 cells of the glass alone, which PET-MAD quenched and r²SCAN relaxed. They are from PBE0 with 1/ε∞ of exact exchange, in one snapshot of PET-MAD's zero-point and 300 K vibrations. The channel's edges are HSE06's at r²SCAN's lattice, with the valence edge raised as spin–orbit coupling raises r²SCAN's. The code is our DFT code, but for the channel's lattice and spin–orbit shift and the glass's ε∞, which are VASP's. VASP is version 6.6.1, in our patched build r9 for the channel, and its unpatched build for the permittivity. Stacks and cells of the glass are tested by their structures, with limits of our own, and those that fail are left out of the means. A stack fails if no chain of bonds leads through its insulator, if it holds a molecule of N₂, or if it partly crystallised. A cell of the glass fails for either of the last two reasons, and also counts as partly crystallised if neighbouring cations' bond-order vectors q₆ overlap by over 0.5 on average. One with a bond between two anions is also run in r²SCAN on 2×2×2 k-points, and fails unless it has a gap of at least 0.5 eV there. Any that fail several tests are counted under only one. The method's own check against measurements was made without these tests. The optical permittivity is from r²SCAN in VASP.", "check_against_measurements": {"summary": "This method failed its check, against internal photoemission from one group on 12 channels and photoemission from seven groups on silicon. Between channels, a change in the insulator's conduction edge over the channel's valence edge was 0.68 eV off (root mean square), where 0.5 was allowed and predicting no change gives 0.70. A change of insulator was 0.69 eV off for electrons, against 0.64, and 0.87 for holes, against 0.92. Without silica, both were about twice as far off as predicting no change. Against internal photoemission, the conduction edges of insulators other than silica lay 0.5 eV too low on silicon, on average, and 0.5 eV too high on germanium. Barriers for holes were 0.7 eV too high on average, and Al₂O₃'s and HfO₂'s on silicon 0.9 to 2.3 eV too high. Nine of the alloy channels weren't compared, SiGe among them. The channel's gap, which the barrier for electrons subtracts, is unchecked, as are the density, the permittivity and the bonds.", "properties": {}}, "caveats": ["The potential feels no long-range field, and it sets where the ions near the interface end up, and so the interface's dipole. Melting eight pairs again in r²SCAN moved their mean barriers by up to 0.7 eV, and the standard errors leave that out.", "A stack has a gap if r²SCAN gives it over 0.3 eV at its one k-point. The others are averaged in, and the mean is unsound if they are the majority.", "By our own rule, a cell is partly crystallised if its cations' strongest Bragg peak is over half a perfect crystal's. Glassy ones have 0.15 to 0.4 of it, and some lie between.", "The hybrid's gaps of these glasses can miss those of real films by about 2 eV either way. Silica's is 9.9 eV against a measured 8.9 (Afanas'ev and Stesmans, 2000)."], "percent_of_stacks_with_a_gap": null, "channel_gap_ev": 1.329, "values": {"electron_barrier_ev": null, "hole_barrier_ev": null, "insulator_gap_ev": 3.309, "density_g_cm3": 4.755, "optical_permittivity": 4.536}, "standard_errors_of_sampling": {"electron_barrier_ev": null, "hole_barrier_ev": null, "insulator_gap_ev": 0.083, "density_g_cm3": 0.049, "optical_permittivity": 0.051}, "standard_deviation_between_stacks_ev": null, "with_the_glass_edges_from": {"r2scan": {"electron_barrier_ev": null, "hole_barrier_ev": null}, "hse06": {"electron_barrier_ev": null, "hole_barrier_ev": null}, "dielectric_dependent_pbe0_at_rest": {"electron_barrier_ev": null, "hole_barrier_ev": null}}, "tests_of_the_structures": {"stacks": {"calculated": 10, "passed": 4, "partly_crystallised": 6}, "cells_of_the_glass": {"calculated": 6, "passed": 4, "partly_crystallised": 2}}, "definitions": "The barrier for holes is the channel's valence edge less the insulator's, and that for electrons is the insulator's conduction edge less the channel's. By our own rule, the glass's valence edge passes over one filled level for every 20 anions, which in oxides usually puts it 0.2 to 0.7 eV under the highest, and with nitrogen can put it further. Its conduction edge passes over up to as many empty levels that are spread over fewer than ten atoms.", "notes_on_the_results": {"why_null": "Values of percent_of_stacks_with_a_gap, electron_barrier_ev, hole_barrier_ev and standard_deviation_between_stacks_ev that aren't known to be sound are left out."}, "run_times": ["r²SCAN and HSE06 on the channel's crystal in our DFT code (8 atoms): 28 s on 16 vCPUs (AMD EPYC).", "melt, quench and vibrations of the glass with PET-MAD, 6 runs (99 atoms): 997 to 1,136 s each on 4 vCPUs (Intel Xeon).", "r²SCAN relaxation of the glass in our DFT code, 6 runs (99 atoms): 90 to 743 s each on 16 vCPUs (AMD EPYC).", "levels of the glass in our DFT code, once with HSE06 and twice with dielectric-dependent PBE0, 6 runs (99 atoms): 201 to 365 s each on 16 vCPUs (AMD EPYC).", "melt and quench of the insulator on the channel with PET-MAD, 10 runs (239 atoms): 872 to 1,467 s each on 16 vCPUs (AMD EPYC).", "r²SCAN relaxation of the stack in our DFT code, 10 runs (239 atoms): 230 to 453 s each on 16 vCPUs (AMD EPYC)."]}